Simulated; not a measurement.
{"material": "amorphous SiO₂/largely crystalline HfO₂ with an oxide layer of 75% La and 25% Lu", "family": "dipole layers between amorphous silica and largely crystalline hafnia", "design": {"dopant": "Lu", "codopant": "La", "share": 75}, "added_cations_1e14_per_cm2": {"La": 5.44, "Lu": 1.81}, "method": "Learned potentials made this structure. NEP89 quenched the two films, and PET-MAD relaxed them, and then, with every mass set to 25 u, melted the middle of the stack at 5000 K, held it at 3200 K for 4.5 ps, cooled it to 1400 K in 9 ps and then to 100 K, and relaxed it. r²SCAN at 500 eV (PAW, Γ point, dipole correction) then relaxed it for up to 12 steps, towards 0.12 eV/Å. Atoms tagged 0 stayed where the potentials put them, and those tagged 2 moved as one body. The undoped stacks' and crystalline oxides' values were calculated beforehand in the DFT code, with the same PAW files. A threshold shift is the vacuum step of a blank, which is the same stack with a layer of HfO₂, less this stack's.", "check_against_measurements": "This method missed its check: for six elements, differences between mean shifts were 0.32 V off, where 0.25 was allowed and predicting no change gives 0.44. That supports a large change's direction, and not its size. The other quantities are unchecked. No measured shift was compared for Lu.", "limits": "There is no silicon channel, gate metal or fixed charge, and the layer was put at the interface by hand. The potentials have no explicit long-range electrostatics. PET-MAD's energies favour large dipoles more than r²SCAN's do, so it probably exaggerates differences between layers. The slab's free faces can set its gap. The melt's height is fixed by an assumed volume for each oxide, which the added thickness mostly repeats.", "note": "This is one small glass. Its step scatters from glass to glass by 0.6 to 1.2 V, depending on the layer, so only the mean of many is a prediction. A state's shares are as the DFT code divides it among the atoms, and another division would give other shares.", "zero_of_the_shifts": "The blank only adds HfO₂ to HfO₂, which should shift nothing, yet its vacuum step lies 0.26 ± 0.05 V from that of the stack with no layer, for an unknown cause. So the zero of these shifts is unsure by about that much, and those from the blank were mostly more negative than the measured ones.", "threshold_shift_of_all_cells_V": {"mean": -0.518, "standard_error": 0.065, "cells": 128, "mean_from_the_stack_with_no_layer": -0.254}, "r2SCAN": {"vacuum_step_hafnia_less_silica_eV": -0.73, "slab_gap_eV": 4.535, "highest_filled_state_shares": {"O": 0.93, "Si": 0.0, "Hf": 0.04, "La": 0.01, "Lu": 0.03}, "lowest_empty_state_shares": {"O": 0.41, "Si": 0.01, "Hf": 0.51, "La": 0.06, "Lu": 0.01}, "threshold_shift_V": -0.897, "largest_force_left_eV_per_angstrom": 0.09, "dopants": {"La": {"effective_coordination_number": 5.05, "oxygen_bond_angstrom": 2.431, "share_of_its_oxygens_on_Si": 0.38, "share_of_its_oxygens_on_Hf": 0.72}, "Lu": {"effective_coordination_number": 5.12, "oxygen_bond_angstrom": 2.167, "share_of_its_oxygens_on_Si": 0.27, "share_of_its_oxygens_on_Hf": 0.73}}, "Si_O_Si_bridges": 43, "oxygens_on_one_Si": 10, "O_O_bonds": 0}, "structure_from_the_learned_potentials": {"cell_angstrom": [10.5, 10.5, 30.0], "elements": "O O O Si O Si Si Si O O O O O O Si O Si Si O O O O O O Si O Si O O Si Si Si O Si O O O Si Si O O O O O O O O Si O O O Si O Si O O O O O O Si O Si O Si O Si O Si O Si O O O O O O O Hf O O O O O O Hf Hf Hf O Hf O Hf O O Hf O O O O O O O O O O Hf O O Hf O O O O Hf O Hf Hf O O O O Hf O Hf O O Hf O O O Hf Hf O O Hf Hf Hf Hf O Hf Hf O O Hf La O Lu La O O O La Lu O O O O O La O La O O La", "tags": "10100011111111100111100011000101010111110011101110101110000000100111000011211211212212221111122212121121122211221111222221211221111121222221222111111111111111111111", "positions_angstrom": [[5.746, 7.669, 11.675], [4.009, 0.845, 6.039], [10.304, 2.988, 16.453], [4.506, 9.771, 6.154], [3.148, 3.468, 6.506], [2.521, 4.906, 7.103], [2.908, 4.98, 10.021], [8.703, 3.011, 9.438], [0.724, 9.819, 18.782], [0.414, 6.616, 12.835], [4.945, 3.06, 10.823], [10.084, 9.525, 12.897], [1.631, 5.639, 10.723], [8.483, 7.421, 12.531], [3.943, 4.438, 15.701], [4.399, 2.02, 8.399], [7.486, 9.611, 6.346], [3.854, 2.298, 9.909], [4.617, 2.977, 15.362], [3.452, 0.866, 10.55], [7.394, 9.731, 12.228], [7.993, 0.663, 6.204], [10.472, 0.589, 6.589], [8.596, 8.468, 5.931], [5.971, 9.272, 11.578], [6.575, 5.36, 10.662], [9.773, 7.464, 6.487], [3.448, 8.718, 5.443], [9.188, 4.302, 8.616], [3.5, 0.498, 12.114], [3.411, 1.947, 7.102], [9.387, 6.308, 13.3], [0.634, 7.739, 5.598], [8.698, 3.274, 12.431], [2.069, 1.305, 7.76], [4.764, 9.941, 12.443], [2.758, 7.567, 12.426], [8.833, 8.921, 12.036], [1.498, 6.999, 11.652], [7.108, 3.088, 9.586], [2.666, 6.396, 6.395], [0.243, 10.16, 8.984], [9.042, 8.866, 10.421], [3.889, 1.75, 13.016], [8.925, 2.148, 13.507], [9.349, 5.873, 6.414], [5.862, 9.828, 10.08], [0.912, 10.073, 13.702], [0.921, 8.026, 10.492], [8.902, 1.745, 8.482], [2.64, 3.367, 10.077], [9.834, 4.478, 7.128], [4.136, 5.773, 10.725], [6.371, 3.755, 10.834], [9.323, 2.954, 10.94], [1.863, 9.152, 7.283], [10.144, 7.732, 8.064], [6.03, 9.548, 5.573], [9.42, 3.087, 6.323], [0.948, 4.583, 7.277], [9.185, 1.55, 6.882], [3.348, 5.159, 8.46], [5.51, 6.565, 10.489], [7.209, 9.273, 7.908], [2.166, 7.961, 6.169], [7.042, 3.289, 12.242], [10.349, 8.644, 9.449], [2.193, 0.946, 16.938], [1.078, 0.036, 7.644], [4.611, 9.432, 7.752], [5.838, 8.989, 8.706], [5.655, 7.423, 9.095], [3.004, 7.716, 16.675], [9.143, 6.504, 14.883], [1.683, 4.358, 24.505], [2.338, 4.001, 15.889], [0.07, 8.058, 16.861], [4.122, 0.849, 24.555], [7.068, 2.574, 20.369], [0.48, 4.388, 20.918], [1.718, 2.611, 22.548], [8.466, 2.717, 18.81], [1.682, 0.858, 24.501], [6.935, 7.852, 24.506], [0.6, 0.818, 20.937], [5.56, 4.352, 23.032], [0.312, 4.355, 23.029], [8.228, 6.101, 24.129], [3.064, 4.318, 20.76], [4.487, 4.552, 19.275], [8.957, 5.372, 17.705], [1.828, 5.957, 20.347], [6.037, 6.09, 18.799], [4.125, 4.351, 24.556], [5.56, 0.85, 23.033], [9.373, 0.854, 24.557], [2.093, 10.392, 12.607], [1.72, 9.603, 22.547], [5.74, 7.85, 20.972], [9.376, 4.353, 24.555], [8.141, 0.648, 20.339], [1.101, 7.806, 20.782], [9.691, 2.606, 22.739], [3.157, 2.97, 18.66], [4.582, 4.893, 17.135], [8.226, 9.601, 24.131], [9.696, 9.606, 22.742], [4.443, 2.601, 22.742], [6.902, 9.525, 20.408], [5.942, 9.363, 18.602], [6.97, 6.103, 22.546], [9.694, 6.103, 22.736], [3.207, 9.223, 18.697], [1.581, 2.796, 17.323], [8.16, 7.989, 19.998], [1.665, 9.216, 17.042], [8.225, 2.603, 24.132], [4.445, 9.6, 22.739], [6.971, 9.597, 22.548], [6.934, 4.355, 24.502], [1.684, 7.852, 24.499], [1.872, 9.693, 20.365], [1.721, 6.1, 22.543], [9.26, 1.455, 15.48], [1.022, 5.23, 18.549], [4.445, 6.101, 22.739], [0.309, 0.856, 23.032], [5.799, 7.774, 16.345], [5.746, 0.929, 20.781], [5.756, 4.33, 20.896], [4.69, 7.691, 17.995], [2.016, 2.558, 20.518], [9.376, 7.851, 24.552], [0.566, 2.566, 19.058], [0.312, 7.852, 23.027], [5.563, 7.85, 23.032], [2.976, 6.1, 24.128], [2.975, 2.602, 24.13], [4.125, 7.85, 24.556], [9.728, 4.266, 19.198], [2.976, 9.599, 24.13], [6.968, 2.601, 22.549], [6.932, 0.852, 24.502], [7.136, 6.349, 20.451], [4.503, 0.838, 18.479], [5.854, 2.933, 18.745], [3.034, 1.483, 14.92], [8.123, 8.677, 16.384], [9.092, 4.776, 12.87], [0.624, 0.95, 14.508], [8.255, 4.627, 20.481], [7.052, 4.226, 17.018], [9.732, 0.833, 19.051], [9.304, 0.203, 17.074], [3.497, 6.401, 19.284], [1.656, 9.167, 14.846], [7.926, 10.345, 14.938], [3.084, 0.882, 20.33], [3.927, 7.885, 14.428], [4.5, 0.129, 15.331], [6.226, 1.303, 14.181], [4.052, 5.615, 14.637], [7.497, 2.44, 15.783], [0.412, 5.924, 16.34]]}, "structure_after_r2SCAN": {"cell_angstrom": [10.5, 10.5, 30.0], "elements": "O O O Si O Si Si Si O O O O O O Si O Si Si O O O O O O Si O Si O O Si Si Si O Si O O O Si Si O O O O O O O O Si O O O Si O Si O O O O O O Si O Si O Si O Si O Si O Si O O O O O O O Hf O O O O O O Hf Hf Hf O Hf O Hf O O Hf O O O O O O O O O O Hf O O Hf O O O O Hf O Hf Hf O O O O Hf O Hf O O Hf O O O Hf Hf O O Hf Hf Hf Hf O Hf Hf O O Hf La O Lu La O O O La Lu O O O O O La O La O O La", "tags": "10100011111111100111100011000101010111110011101110101110000000100111000011211211212212221111122212121121122211221111222221211221111121222221222111111111111111111111", "positions_angstrom": [[5.691, 7.677, 11.666], [4.009, 0.845, 6.039], [10.178, 3.018, 16.395], [4.506, 9.771, 6.154], [3.148, 3.468, 6.506], [2.521, 4.906, 7.103], [2.887, 4.978, 10.018], [8.677, 3.015, 9.427], [0.587, 9.874, 18.74], [0.355, 6.593, 12.807], [4.918, 3.039, 10.808], [9.999, 9.52, 12.878], [1.601, 5.635, 10.702], [8.43, 7.402, 12.43], [3.82, 4.46, 15.661], [4.399, 2.02, 8.399], [7.486, 9.611, 6.346], [3.819, 2.287, 9.899], [4.525, 3.018, 15.309], [3.387, 0.849, 10.508], [7.329, 9.727, 12.212], [7.993, 0.663, 6.204], [10.472, 0.589, 6.589], [8.596, 8.468, 5.931], [5.908, 9.276, 11.562], [6.544, 5.356, 10.651], [9.773, 7.464, 6.487], [3.448, 8.718, 5.443], [9.188, 4.302, 8.616], [3.402, 0.477, 12.073], [3.411, 1.947, 7.102], [9.316, 6.315, 13.25], [0.634, 7.739, 5.598], [8.646, 3.273, 12.408], [2.069, 1.305, 7.76], [4.693, 9.951, 12.405], [2.704, 7.56, 12.411], [8.766, 8.923, 11.993], [1.451, 6.988, 11.64], [7.08, 3.1, 9.548], [2.666, 6.396, 6.395], [0.243, 10.16, 8.984], [8.992, 8.9, 10.378], [3.751, 1.747, 12.962], [8.876, 2.13, 13.462], [9.349, 5.873, 6.414], [5.833, 9.843, 10.067], [0.832, 10.079, 13.665], [0.871, 8.016, 10.486], [8.902, 1.745, 8.482], [2.612, 3.364, 10.056], [9.834, 4.478, 7.128], [4.109, 5.775, 10.721], [6.335, 3.75, 10.804], [9.285, 2.963, 10.927], [1.863, 9.152, 7.283], [10.144, 7.732, 8.064], [6.03, 9.548, 5.573], [9.42, 3.087, 6.323], [0.948, 4.583, 7.277], [9.185, 1.55, 6.882], [3.348, 5.159, 8.46], [5.484, 6.563, 10.484], [7.209, 9.273, 7.908], [2.166, 7.961, 6.169], [6.996, 3.274, 12.211], [10.319, 8.653, 9.446], [2.076, 0.967, 16.903], [1.078, 0.036, 7.644], [4.611, 9.432, 7.752], [5.838, 8.989, 8.706], [5.655, 7.423, 9.095], [2.894, 7.766, 16.659], [9.051, 6.556, 14.821], [1.515, 4.402, 24.465], [2.228, 3.976, 15.845], [-0.042, 8.084, 16.847], [3.954, 0.893, 24.515], [6.902, 2.606, 20.331], [0.319, 4.426, 20.871], [1.55, 2.655, 22.508], [8.31, 2.757, 18.781], [1.514, 0.902, 24.461], [6.767, 7.896, 24.466], [0.426, 0.861, 20.897], [5.392, 4.396, 22.992], [0.144, 4.398, 22.989], [8.06, 6.145, 24.089], [2.903, 4.365, 20.726], [4.324, 4.587, 19.24], [8.803, 5.393, 17.639], [1.671, 5.997, 20.308], [5.873, 6.122, 18.766], [3.957, 4.395, 24.516], [5.392, 0.894, 22.993], [9.205, 0.898, 24.517], [2.004, 10.339, 12.546], [1.552, 9.646, 22.507], [5.57, 7.895, 20.925], [9.208, 4.397, 24.515], [7.977, 0.682, 20.306], [0.941, 7.843, 20.74], [9.523, 2.65, 22.699], [2.993, 3.008, 18.633], [4.434, 4.904, 17.105], [8.058, 9.644, 24.091], [9.528, 9.65, 22.702], [4.275, 2.644, 22.702], [6.754, 9.555, 20.372], [5.797, 9.412, 18.568], [6.802, 6.147, 22.506], [9.526, 6.147, 22.696], [3.061, 9.25, 18.7], [1.435, 2.81, 17.297], [8.001, 8.017, 19.97], [1.538, 9.254, 17.024], [8.057, 2.647, 24.092], [4.277, 9.644, 22.699], [6.803, 9.641, 22.508], [6.766, 4.399, 24.462], [1.516, 7.895, 24.459], [1.71, 9.732, 20.33], [1.553, 6.143, 22.503], [9.163, 1.479, 15.43], [0.875, 5.252, 18.5], [4.277, 6.144, 22.699], [0.141, 0.9, 22.992], [5.68, 7.787, 16.34], [5.578, 0.967, 20.736], [5.6, 4.376, 20.856], [4.559, 7.73, 17.989], [1.845, 2.608, 20.486], [9.208, 7.895, 24.512], [0.406, 2.604, 19.011], [0.144, 7.896, 22.987], [5.395, 7.894, 22.992], [2.808, 6.144, 24.088], [2.807, 2.646, 24.09], [3.957, 7.894, 24.516], [9.565, 4.308, 19.15], [2.808, 9.643, 24.09], [6.8, 2.645, 22.509], [6.764, 0.895, 24.462], [6.966, 6.383, 20.419], [4.342, 0.869, 18.488], [5.696, 2.957, 18.717], [2.923, 1.532, 14.888], [7.998, 8.722, 16.391], [9.015, 4.774, 12.86], [0.567, 0.972, 14.453], [8.105, 4.687, 20.435], [6.892, 4.229, 16.971], [9.577, 0.874, 19.028], [9.201, 0.242, 17.034], [3.337, 6.436, 19.246], [1.545, 9.178, 14.826], [7.811, 10.372, 14.907], [2.907, 0.93, 20.314], [3.845, 7.931, 14.44], [4.395, 0.152, 15.259], [6.116, 1.319, 14.142], [3.919, 5.65, 14.617], [7.409, 2.477, 15.706], [0.286, 5.95, 16.3]]}, "run_times": ["melt and quench of 2 cells with the learned potential PET-MAD, 64 runs (164 atoms): 2,238 to 6,788 s each on 4 vCPUs (AMD EPYC, Intel Xeon).", "r²SCAN relaxation, 128 runs (164 atoms): 142 to 1,430 s each on 16 vCPUs (AMD EPYC, Intel Xeon).", "HSE06 single point, 4 runs (164 atoms): 454 to 847 s each on 16 vCPUs (AMD EPYC, Intel Xeon)."]}